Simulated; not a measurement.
{"formula": "Fr2NaAcI6", "space_group": "Fm-3m", "property": "electric field gradients and quadrupole couplings", "method": {"name": "r²SCAN+rVV10", "program": "dft", "known_error": "In our tests on 74 crystals, 83 quadrupole couplings of various elements lay typically 10% from the measured ones, and within 25% four times in five, though small ones can be far off."}, "notes": ["The gradients are for atoms at rest. Vzz is the tensor's principal value of largest size. A coupling is the size of eQVzz/h, for the isotope's tabulated quadrupole moment Q (Stone, IAEA, INDC(NDS)-0833, 2021).", "Spin–orbit coupling is left out, which can move the gradients at and beside I. In our tests it moved some heavy elements' by next to nothing, and Bi's in Bi₂Se₃ by over half.", "The remaining notes are on the crystal's structure and ground state.", "Nearly all the compounds of Fr from which the hull is built are copies of like elements' compounds, so a missing competing phase is likelier than usual.", "The gap of a halide in r²SCAN+rVV10 is typically 25 to 35% too narrow, by our tests.", "With spin–orbit coupling a gap in r²SCAN+rVV10 is usually too narrow, so it needn't be nearer the real one than the gap without."], "structure": {"cell": {"a": 12.542}, "sites": [["Fr", "8c", 0.25, 0.25, 0.25], ["Na", "4a", 0, 0, 0], ["Ac", "4b", 0.5, 0.5, 0.5], ["I", "24e", 0.2442, 0, 0]], "relaxed_in": "r²SCAN+rVV10", "starting_structure": "a guess, made by putting other elements into another crystal's structure, with its cell estimated from like compounds, by learned potentials and a fit to DFT's volumes"}, "values": {"sites": {"Fr": {"Vzz_1e21_V_per_m2": 0.0}, "Na": {"Vzz_1e21_V_per_m2": 0.0}, "Ac": {"Vzz_1e21_V_per_m2": 0.0}, "I": {"Vzz_1e21_V_per_m2": 6.54, "asymmetry": 0.0, "Vzz_axis": "along ⟨100⟩ (along its bonds to Ac and Na)", "isotope": "127I", "quadrupole_coupling_size_MHz": 109, "highest_NQR_line_MHz": 32.7}}}, "ground_state": {"method": "r²SCAN+rVV10", "program": "dft", "energy_above_hull_meV_per_atom": 48, "magnetic_order": "none"}, "notes_on_the_results": {"notes": ["Among the atoms of I, Vzz lies along 3 different directions.", "By Löwdin's projections, I's p orbital along the axis of Vzz holds 1.77 electrons, and the two across it 1.86 each on average. These counts move charge from anions to cations, so they compare only between sites with like neighbours, and to about 0.03 electron. In our tests an imbalance of under 0.2 electron followed the gradient poorly."]}, "run_times": {"this_property": ["r²SCAN+rVV10 single point with electric field gradients (10 atoms, 5×5×5 k-mesh): 40 s on 4 vCPUs (Intel Xeon).", "r²SCAN+rVV10 single point (10 atoms, 5×5×5 k-mesh): 39 s on 4 vCPUs (Intel Xeon).", "Together these used 5.3 vCPU-minutes."]}}